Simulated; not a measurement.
{"formula": "Sr8GaGe2", "space_group": "C2/m", "property": "magnetic ground state among collinear orders", "method": {"name": "r²SCAN", "program": "dft", "known_error": "On metals with no moment on V to Ni or in an f shell in our tests, it told rightly whether a magnet has a net moment or is an antiferromagnet in 4 of 7, gave moments to 7 of 18 that have no magnetic order, and made weak magnets' moments several times too large. Its competing phases and elements may have used any of our builds. Put on one zero, their energies agreed within 0.13 meV per atom in nine of ten, but about one magnetic run in fifty ended in another state."}, "notes": ["The moments are spins alone, and a site's is that within a sphere whose radius is about 0.4 of its atom's shortest bond.", "A label such as Sr1 counts that element's sites, in the structure's order."], "caution": "Some of these results are doubtful; see the notes after them.", "structure": {"cell": {"a": 20.464, "b": 5.46, "c": 7.59, "beta": 103.16}, "sites": [["Sr", "4i", 0.0903, 0, 0.4381], ["Sr", "4i", 0.1653, 0, 0.9646], ["Sr", "4i", 0.2885, 0, 0.6762], ["Sr", "4i", 0.4609, 0, 0.1984], ["Ga", "2a", 0, 0, 0], ["Ge", "4i", 0.3063, 0, 0.273]], "relaxed_in": "r²SCAN", "starting_structure": "a calculated one from the Alexandria database"}, "values": {"magnetic_order": "antiferromagnetic", "kind_of_order_is_decided_in_this_method": false, "net_moment_μB_per_formula_unit": 0.0, "site_moments_μB": {"Sr1": [0.15, -0.15], "Sr3": [0.04, -0.04], "Sr4": [0.08, -0.08], "Ga": [0.17, -0.17]}, "list_of_orders": [{"order": "the ground state's order (spins opposed in none of the Ga–Ga pairs at 5.45 Å, none at 7.59 Å and all at 10.61 Å)", "energy_meV_per_magnetic_atom": -1.7}, {"order": "parallel spins on Ga with Sr1 and Sr4 opposed", "energy_meV_per_magnetic_atom": 0}, {"order": "spins opposed in none of the Ga–Ga pairs at 5.45 Å, half at 7.59 Å and all at 10.61 Å", "energy_meV_per_magnetic_atom": 6.4}, {"order": "spins opposed in all of the Ga–Ga pairs at 5.45 Å, all at 7.59 Å and half at 10.61 Å", "energy_meV_per_magnetic_atom": 9.8}]}, "ground_state": {"method": "r²SCAN", "program": "dft", "energy_above_hull_meV_per_atom": 78}, "notes_on_the_results": {"notes": ["By their coarse meshes of k-points, the list's energies can be several meV off.", "The magnetic order is undecided, since the lowest states are too close to rank with confidence. One of them has a net moment of 2.7 μB per formula unit, and the values are for another. Spins are opposed in all of the Ga–Sr1 pairs at 3.42 Å and in none of the Sr1–Sr1 pairs at 4.02 Å. The spins form alternating (101) layers, 3.2 Å apart. DFT often gives a metal weak moments that the real one lacks, so this one's may not be real.", "This is the lowest state found from eight collinear starts. The list's distances and energies, per magnetic atom, are from rougher runs with fewer k-points, on the structure relaxed from parallel spins. With the two compared states relaxed and with the full k-points, this state lies 2.0 meV per magnetic atom below the state that parallel spins led to. The list leaves out further states, from +11.0 up. The atoms that count as magnetic here are 1/4 of the Sr and all of the Ga."]}}